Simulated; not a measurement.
{"formula": "Sr2NiRh", "space_group": "R3m", "property": "magnetic moments under pressure", "method": {"name": "r²SCAN+rVV10, from cells of slightly less and more volume with the shape and atoms relaxed, at 0 K", "program": "dft", "known_error": "In our tests of r²SCAN on three strongly magnetic metals, the net moment's fall with pressure was within 12% of the measured one in two of them, but three times too small in YFe₂, and in 29 crystals whose d ln m/d ln V was 1 or more, another meta-GGA found no magnetic order in half, and typically differed by a factor of two in the rest."}, "notes": ["Its molecules, chains or layers are only weakly bound to one another, so the modulus, and any slope per GPa, is rough."], "caution": "The crystal's structure or ground state is in some doubt; see the notes after the results.", "values": {"log_moment_slope_with_log_volume": -1.58, "hydrostatic_bulk_modulus_GPa": 25.5}, "structure": {"cell": {"a": 4.166, "c": 24.036}, "sites": [["Sr", "3a", 0, 0, 0], ["Sr", "3a", 0, 0, 0.1645], ["Ni", "3a", 0, 0, 0.4154], ["Rh", "3a", 0, 0, 0.7491]], "relaxed_in": "r²SCAN+rVV10", "starting_structure": "a calculated one from the Alexandria database"}, "ground_state": {"method": "r²SCAN+rVV10", "program": "dft", "energy_above_hull_meV_per_atom": 0, "magnetic_order": "antiferromagnetic", "kind_of_order_is_decided_in_this_method": false}, "notes_on_the_results": {"notes": ["With 2% less and more volume (steps of 0.02 in ln V), and the shape and atoms relaxed, in the same magnetic order, the pressure changes by +0.54 and −0.48 GPa, which is a bulk modulus of 25.5 GPa. Each 1% of volume changes a by 0.18% and c by 0.64%.", "The integral of the spin density's size, which is 0.11 μB per atom, changes by +2.41% when squeezed and by −3.93% when stretched, so d ln m/d ln V is −1.58.", "The remaining notes are on the crystal's structure and ground state.", "The magnetic order is undecided, since the lowest states are too close to rank with confidence. DFT often gives a metal weak moments that the real one lacks, so this one's may not be real."]}, "run_times": {"this_property": ["r²SCAN+rVV10 relaxation in a fixed cell, 5 runs (8 atoms, 361 k-points, spin-polarised): from 14 s (1 step) to 30 s (3 steps) on 16 vCPUs (AMD EPYC), summing to 2.0 min."]}}